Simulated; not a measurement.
{"formula": "Cu(C7H5O2N3)2(NO3)2·2H2O", "space_group": "P-1", "property": "a calculation that gave no result", "of": {"calculation": "magnetocrystalline anisotropy", "settings": {"functional": "r2SCAN", "self-consistent": false}}, "method": {"name": "magnetocrystalline anisotropy, for the crystal as relaxed in r²SCAN+rVV10", "program": "dft"}, "notes": ["The remaining notes are on the crystal's structure and ground state.", "Without a U, the gap in r²SCAN+rVV10 of a compound with moments on an open d shell can be several times too narrow.", "r²SCAN+rVV10 can choose the wrong magnetic order, or give one to a crystal that really has none."], "caution": "The crystal's structure or ground state is in some doubt; see the notes after the results.", "structure": {"cell": {"a": 6.998, "b": 7.925, "c": 8.911, "alpha": 71.21, "beta": 80.53, "gamma": 86.91}, "sites": [["Cu", "1a", 0, 0, 0], ["C", "2i", 0.1667, 0.7489, 0.8427], ["C", "2i", 0.1646, 0.18, 0.5606], ["C", "2i", 0.1758, 0.0036, 0.655], ["C", "2i", 0.2332, 0.2159, 0.3975], ["C", "2i", 0.2539, 0.8736, 0.5841], ["C", "2i", 0.3119, 0.0876, 0.327], ["C", "2i", 0.324, 0.9126, 0.4216], ["O", "2i", 0.1424, 0.5099, 0.352], ["O", "2i", 0.1601, 0.3001, 0.8782], ["O", "2i", 0.1832, 0.8511, 0.1366], ["O", "2i", 0.276, 0.4307, 0.1481], ["O", "2i", 0.4232, 0.1483, 0.9219], ["O", "2i", 0.4329, 0.3978, 0.7257], ["N", "2i", 0.1232, 0.919, 0.8186], ["N", "2i", 0.2171, 0.3967, 0.2922], ["N", "2i", 0.2434, 0.7154, 0.7064], ["N", "2i", 0.3389, 0.2825, 0.8425], ["H", "2i", 0.1069, 0.2854, 0.6074], ["H", "2i", 0.1456, 0.6457, 0.9576], ["H", "2i", 0.1562, 0.7263, 0.2001], ["H", "2i", 0.298, 0.593, 0.7009], ["H", "2i", 0.3243, 0.8611, 0.1022], ["H", "2i", 0.3593, 0.1268, 0.1987], ["H", "2i", 0.383, 0.8094, 0.3719]], "relaxed_in": "r²SCAN+rVV10", "starting_structure": "a measured one from the Crystallography Open Database"}, "ground_state": {"method": "r²SCAN+rVV10", "program": "dft", "energy_above_hull_meV_per_atom": 437, "magnetic_order": "ferromagnetic", "kind_of_order_is_decided_in_this_method": false}, "notes_on_the_results": {"notes": ["The anisotropy is not settled, since second variation couldn't be solved, and self-consistent runs alone aren't made for an order of so low a symmetry. The finest k-mesh has 24 points, with a smearing of 0.05 eV.", "The remaining notes are on the crystal's structure and ground state.", "Its volume ends 7% smaller than in the measured structure from which it began. The calculation leaves out thermal and zero-point expansion.", "The magnetic order is undecided, since the lowest states are too close to rank with confidence."]}, "run_times": {"this_calculation": ["r²SCAN single point with force-theorem magnetic anisotropy, stopped by an error (49 atoms, 24 k-points, spin-polarised): 2.2 min on 16 vCPUs (Intel Xeon).", "r²SCAN single point (49 atoms, 24 k-points, spin-polarised): 41 s on 16 vCPUs (Intel Xeon).", "pymatgen, Ewald sums of magnetic dipoles: 2 s on 4 vCPUs (AMD EPYC).", "Together these used 46 vCPU-minutes."]}}